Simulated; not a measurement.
{"title": "A matched pair for the selective deposition of Mo: MoOF₄, with no inhibitor, on Mo(110) and on HfO₂", "precursor": "MoOF₄ [tetrafluorooxomolybdenum]", "co-reactant": "H₂ [hydrogen]", "series": ["Selective deposition: each precursor, with no inhibitor, on two surfaces. The first is bare Mo(110), and the second is amorphous HfO₂ with 6.7 OH per nm²", "Selective deposition: MoOF₄ [tetrafluorooxomolybdenum], with no inhibitor, on two surfaces. The first is bare Mo(110), and the second is each member in turn"], "method": "Plane-wave PAW DFT, on periodic slabs. Learned potentials quenched any glass and proposed the poses and paths, and r²SCAN+rVV10 refined the lowest, so it gives the structures, bond lengths and charges. The other functionals' energies are single points on those structures, with hybrids only where the slab has a gap. A lower pose or path may exist, and only a few sorts of first reaction were searched.", "known_errors": "Such calculations failed our test of whether they predict a measured selectivity. A kinetic rule, which we fixed beforehand, turned their energies into a call of growth on one surface, on the other, or with no selectivity. It was right for 22 of 50 published cases (44%), where always saying “no selectivity” is right for 25. Of the 25 selective cases it got 6 and had 3 backwards, and it called 9 of the other 25 selective. Where all the functionals agreed it was right for 19 of 38. On 24 further cases it got 11, as does that same guess. This tests the slabs, the energies and that rule together, and says nothing of any one energy's accuracy. The simpler comparisons of rates that are given here weren't tested themselves, and neither they nor the methods' agreement should be read as a forecast of whether or where a film grows. Each surface is one small, ideal patch, which is taken to stay as it is. A rate is that of the most reactive site that was found, however scarce, so a face with few such sites can seem as reactive as one with many. Steps, grain boundaries, dirt, later reactions, the precursor's decomposition in the gas and the growth of nuclei are left out, so a ratio of first steps' rates isn't a film's selectivity. This method's transition states missed our check against measurements: r²SCAN+rVV10 put 18 of 19, mostly of small molecules on silicon and metals, lower against the gas than experiments do, and was off by 0.38 eV on average (76% of their mean size, or 3.7 decades in a rate at 250 °C), and rev-vdW-DF2 by 0.30 eV (59%). A second check judged r²SCAN+rVV10's mean errors by pass marks that we fixed beforehand. Its measurements are mostly of small molecules, and its desorptions mostly of weakly bound ones, near 200 K. The 55 free-energy barriers to desorption from metals were 22% off, mostly too high, which passes, but is no better than guessing one value for all (rev-vdW-DF2 was 30% off, mostly too low, and misses). Without Au and Ag r²SCAN+rVV10's error is 32%, which would miss. The 31 on bare oxides and graphite were 18% off, which passes (rev-vdW-DF2 was 29% off, and misses). The 20 prefactors of desorption were 1.5 decades off, mostly too high, which only just passes, but is no better than guessing one value for all. The 16 free-energy barriers to a first reaction on metals were 26% off, mostly too low, which misses (rev-vdW-DF2 was 26% off, mostly too low, and misses). The 14 free-energy barriers to a layer's decomposition on metals were 51% off, mostly too high, which misses, and is no better than guessing one value for all (rev-vdW-DF2 was 50% off, and misses). The worst was four times too high, in a perfect layer that left its fragments no free site, and 3 more layers gave no value. The 10 chances that a precursor reacts at a collision were 4.2 decades off, too high in 8, which misses, and is no better than guessing one value for all (rev-vdW-DF2 was 4.0 decades off, too high in 8, and misses). About half of those references are our estimates from the dose that saturates a face, whereas the calculation is for its best site. The 12 chances that H₂ or CH₄ reacts at a collision with a metal were 1.6 decades off, too high in 12, which passes (rev-vdW-DF2 was 1.0 decades off, too high in 10, and passes). The 43 full layers' densities were 27% off, which misses. On metals the outcome was right for 42 of 43 molecules that react on heating, and 18 of 27 that leave whole, which misses. Another 5 of its slowest cases hadn't ended. No rate was checked for a precursor of Mo, Ru or Hf, on a native oxide, or for any precursor on a layer.", "definitions": "Energies are electronic ones, in eV, with no zero-point term. A binding energy, a top and a reaction energy count from the surface and the molecule apart, and are negative where they lie lower. A reaction's top is its highest saddle, or what stands in for one, and its products may lie higher still. Its barrier is that top above the whole molecule's bound state, as it's given. No barrier was searched between that state and the gas or a path's start, so the desorption barrier is taken as the binding's size. A reaction's values are those of the site where its path was followed, and its product may lie lower at another. A table of the fastest reaction's rates takes each method's own fastest at each temperature. A star marks what is bound to the surface, and ·H a molecule or ligand that has taken up a hydrogen.", "rates": {"about": "Rates are by transition-state theory, from each named method's energies on r²SCAN+rVV10's structures, with a value for each temperature. The spread is the range of the methods' logarithms. rev-vdW-DF2 and optB88-vdW are close kin, so their agreement shows little. Gases are ideal, with their translation, rigid rotation, symmetry number and spin. Calculated vibrations are r²SCAN+rVV10's harmonic ones, of the whole molecule and of the surface's light atoms that it engages. A small imaginary one counts as real, and any under 50 cm⁻¹ is raised to that. Estimated vibrations come from a rule of ours, which turns a gas's rigid motions into soft vibrations and is fitted to calculated ones, so their prefactors are only typical ones. On 919 calculated states, most of them outside that fit, it misses the free energy's thermal part by 12% on average (about 13-fold in a rate at 280 °C), and by far more with bulky ligands, so it's shifted to match a like calculated state where there is one. Where H₂ meets a precursor's fragment, the estimate for a top or an added product is instead the median of the like calculated ones, which misses those by 7% on average. Every site is taken to cover 0.2 nm², to match the calculated one, to ignore its neighbours and to trap each molecule that strikes it while it's empty. Desorption follows from that by detailed balance. “At once” marks a constant over kT/h, about 10¹³ s⁻¹, where this theory fails and no spread is given. A reaction's rate is how fast an unreacted site is converted for good, if that were its only reaction. A product can fall back until its by-product leaves, or until a further step uses it up, which is assumed to take a second. Only the time that a site spends unreacted is counted, so a rate can exceed that step's. An H atom that splits off an arriving molecule on a metal is assumed not to return. The rate includes the wait for a molecule, so it can't exceed the collisions, and methods that all reach that limit may still differ on the barrier. Tunnelling, other conformers and a weakly bound molecule's free gliding are left out, so the spread isn't the whole error. These are single steps on an ideal face, and not rates of growth.", "celsius": [250, 400, 550], "pressures_Pa": {"precursor": 10, "co-reactant": 100}}, "surfaces": {"Mo(110)": {"is": "bare Mo(110)", "work_function_eV": {"r²SCAN+rVV10": 4.74}}, "HfO₂": {"is": "amorphous HfO₂ with 6.7 OH per nm²", "note": "This is one patch of 1.2 nm² of one glass, whose sites differ from each other and from other patches'.", "slab's_band_edges_from_the_vacuum_eV": {"r²SCAN+rVV10": {"highest_filled": -5.69, "lowest_empty": -1.4}, "HSE06-D3(BJ)": {"highest_filled": -6.39, "lowest_empty": -1.07}}}}, "precursor_on_the_clean_surfaces": {"Mo(110)": {"cell": "1.12 nm², 64 atoms before the gas, 3×3 k-points and 570 eV", "whole_molecule": "No adsorbed state in which it stays whole is given.", "fastest_reaction_by_r²SCAN+rVV10_at_400_C": {"equation": "MoOF₄ → MoOF₃* + F*", "doubts": ["Some of these results are doubtful; see the notes after them."], "sort": "scission of its Mo–F bond", "bader_charge_of_the_gas's_atoms_at_its_end_e": -2.09, "reaction_energy_eV": {"r²SCAN+rVV10": -4.78, "rev-vdW-DF2": -4.22, "optB88-vdW": -4.32, "spread": "0.56 eV (12%)"}, "vibrations": "calculated", "notes_on_the_results": {"doubts": ["No barrier was found on the path to its product, so its rate is an upper limit.", "Its reaction energy is that of a lower form of the product, to which no way was calculated."]}}, "log10_rate_of_the_fastest_reaction_per_site_per_second": {"r²SCAN+rVV10": [4.2, 4.2, 4.1], "rev-vdW-DF2": [4.2, 4.2, 4.1], "optB88-vdW": [4.2, 4.2, 4.1], "spread": [0.0, 0.0, 0.0]}, "other_reactions": [{"equation": "MoOF₄ → MoF₄* + O*", "doubts": ["Some of these results are doubtful; see the notes after them."], "r²SCAN+rVV10": {"top_eV": -4.09, "reaction_energy_eV": -5.01}, "notes_on_the_results": {"doubts": ["Another proposed path, which might be lower, came to nothing in DFT.", "One of its bonds parts where no saddle was located, so its saddle is that of another stage."]}}], "notes_on_the_results": {"doubts": ["No bound state of the whole molecule was found, as the poses that DFT relaxed reacted."]}}, "HfO₂": {"cell": "1.19 nm², 105 atoms before the gas, 1×1 k-points and 570 eV", "doubts": ["Some of these results are doubtful; see the notes after them."], "whole_molecule": {"held_by": "1 bond between its Mo and the face's O, 1 bond between its F and the face's Hf and 2 hydrogen bonds between its F and the face's H", "shortest_distances_Å": {"its Mo to the face's O": 1.85, "its F to the face's Hf": 2.05, "its F to the face's H": 1.78}, "its_most_stretched_bond": "Mo–F, by 26%", "bader_charge_of_the_bound_molecule_e": -0.42, "binding_energy_eV": {"r²SCAN+rVV10": -2.36, "rev-vdW-DF2": -2.08, "optB88-vdW": -2.2, "HSE06-D3(BJ)": -2.3, "ωB97M-V": -2.31, "spread": "0.28 eV (12%)"}, "vibrations": "calculated", "desorption": {"log10_prefactor_per_second_at_400_C": 17.7, "log10_rate_constant_per_second": {"r²SCAN+rVV10": [-4.0, 0.8, 3.9], "rev-vdW-DF2": [-1.3, 3.0, 5.6], "optB88-vdW": [-2.5, 2.0, 4.9], "HSE06-D3(BJ)": [-3.4, 1.3, 4.3], "ωB97M-V": [-3.5, 1.2, 4.2], "spread": [2.7, 2.2, 1.7]}}}, "fastest_reaction_by_r²SCAN+rVV10_at_400_C": {"equation": "O–H* + MoOF₄ → O–MoOF₃* + HF", "doubts": ["Some of these results are doubtful; see the notes after them."], "sort": "exchange of its F with the face's O–H", "lengths_at_its_top_Å": {"O–H, parting": 0.96, "H–F, forming": 2.32, "Mo–O, forming": 1.96}, "barrier_eV": {"r²SCAN+rVV10": 0.85, "rev-vdW-DF2": 0.85, "optB88-vdW": 0.84, "HSE06-D3(BJ)": 0.79, "ωB97M-V": 1.02, "spread": "0.23 eV (27%)"}, "top_eV": {"r²SCAN+rVV10": -1.51, "rev-vdW-DF2": -1.23, "optB88-vdW": -1.36, "HSE06-D3(BJ)": -1.5, "ωB97M-V": -1.29, "spread": "0.28 eV (19%)"}, "reaction_energy_with_the_by_product_in_the_gas_eV": {"r²SCAN+rVV10": -0.68, "rev-vdW-DF2": -0.53, "optB88-vdW": -0.63, "HSE06-D3(BJ)": -0.94, "ωB97M-V": -0.72, "spread": "0.41 eV (60%)"}, "the_same_with_the_product_settled_to_a_lower_form_which_the_rates_do_not_use_eV": {"r²SCAN+rVV10": -1.46, "rev-vdW-DF2": -1.17, "optB88-vdW": -1.31, "HSE06-D3(BJ)": -1.52, "ωB97M-V": -1.5, "spread": "0.35 eV (24%)"}, "desorption_barrier_of_the_by_product_eV": {"r²SCAN+rVV10": 0.79, "rev-vdW-DF2": 0.66, "optB88-vdW": 0.67, "HSE06-D3(BJ)": 0.64, "ωB97M-V": 0.62, "spread": "0.17 eV (22%)"}, "vibrations": "calculated", "log10_prefactor_per_second_at_400_C": 12.9, "notes_on_the_results": {"doubts": ["One of its bonds parts where no saddle was located, so its saddle is that of another stage.", "Its rate has the by-product leave before the product takes its settled form, which has more bonds to the face. If the two go together, the reaction may last more readily than its rate says, by up to 2.5 decades in r²SCAN+rVV10 at 250 °C."]}}, "log10_rate_of_the_fastest_reaction_per_site_per_second": {"r²SCAN+rVV10": [1.7, 4.1, 4.1], "rev-vdW-DF2": [3.0, 4.2, 4.1], "optB88-vdW": [2.8, 4.2, 4.1], "HSE06-D3(BJ)": [4.1, 4.2, 4.1], "ωB97M-V": [2.6, 4.2, 4.1], "spread": [2.4, 0.1, 0.0]}, "other_reactions": [{"equation": "MoOF₄ → MoOF₃* + F*", "r²SCAN+rVV10": {"top_eV": -1.47, "reaction_energy_eV": -2.39}, "notes_on_the_results": {"doubts": ["At 400 °C its product mostly falls back."]}}, {"equation": "O–H* + MoOF₄ → O–MoF₄(OH)*", "doubts": ["Some of these results are doubtful; see the notes after them."], "r²SCAN+rVV10": {"top_eV": -0.99, "reaction_energy_eV": -1.17}, "notes_on_the_results": {"doubts": ["At 400 °C its product mostly falls back.", "Its saddle is very loose, or another motion's."]}}], "notes_on_the_results": {"doubts": ["The face has rearranged under the bound molecule, in that 1 of its Hf–O bonds parted. The binding includes that, and no barrier to it was searched for.", "The bound molecule has a bond far longer than in the gas (Mo–F, by 26%), so it's only loosely called whole.", "D3's coefficients for Mo switch near these structures, by a step of about 0.10 eV for each such atom, so HSE06-D3(BJ)'s values are less sure."]}}}, "co_reactant_on_the_clean_surface": {"Mo(110)": {"cell": "1.12 nm², 64 atoms before the gas, 3×3 k-points and 510 eV", "whole_molecule": {"held_by": "2 bonds between its H and the face's Mo", "shortest_distances_Å": {"its H to the face's Mo": 1.88}, "its_most_stretched_bond": "H–H, by 17%", "bader_charge_of_the_bound_molecule_e": -0.17, "binding_energy_eV": {"r²SCAN+rVV10": -0.5, "rev-vdW-DF2": -0.4, "optB88-vdW": -0.35, "spread": "0.15 eV (30%)"}, "vibrations": "calculated", "desorption": {"log10_prefactor_per_second_at_400_C": 14.4, "log10_rate_constant_per_second": {"r²SCAN+rVV10": [10.2, 11.2, 11.7], "rev-vdW-DF2": [11.1, 11.9, 12.3], "optB88-vdW": [11.6, 12.3, 12.6], "spread": [1.4, 1.1, 0.9]}}}, "fastest_reaction_by_r²SCAN+rVV10_at_400_C": {"equation": "H₂ → H* + H*", "doubts": ["Some of these results are doubtful; see the notes after them."], "sort": "scission of its H–H bond", "lengths_at_its_top_Å": {"H–H, parting": 1.06}, "bader_charge_of_the_gas's_atoms_at_its_end_e": -0.98, "barrier_eV": {"r²SCAN+rVV10": 0.05, "rev-vdW-DF2": 0.07, "optB88-vdW": 0.08, "spread": "0.03 eV"}, "top_eV": {"r²SCAN+rVV10": -0.45, "rev-vdW-DF2": -0.34, "optB88-vdW": -0.27, "spread": "0.18 eV (40%)"}, "reaction_energy_eV": {"r²SCAN+rVV10": -1.62, "rev-vdW-DF2": -1.41, "optB88-vdW": -1.33, "spread": "0.29 eV (18%)"}, "vibrations": "calculated", "log10_prefactor_per_second_at_400_C": 13.0, "notes_on_the_results": {"doubts": ["By r²SCAN+rVV10 at 400 °C its H could return within a second, so its rate holds only if that H is carried off."]}}, "log10_rate_of_the_fastest_reaction_per_site_per_second": {"r²SCAN+rVV10": [6.2, 6.2, 6.1], "rev-vdW-DF2": [6.2, 6.1, 6.0], "optB88-vdW": [6.2, 6.0, 5.9], "spread": [0.0, 0.2, 0.2]}}}, "co_reactant_on_what_the_precursor_leaves_at_250_C": {"HfO₂": {"the_fragment": "It's the product of O–H* + MoOF₄ → O–MoOF₃* + HF. The fragment is taken as given. By r²SCAN+rVV10 at 250 °C and 10 Pa it forms at 10^1.7 s⁻¹ for each site. That first reaction has doubts of its own. An atom that is called the face's may be the fragment's.", "cell": "1.19 nm², 109 atoms before the gas, 1×1 k-points and 570 eV", "doubts": ["Some of these results are doubtful; see the notes after them."], "whole_molecule": {"held_by": "no bond or hydrogen bond, going by distances", "shortest_distances_Å": {"its H to the face's H": 2.26}, "bader_charge_of_the_bound_molecule_e": 0.0, "binding_energy_eV": {"r²SCAN+rVV10": -0.08, "rev-vdW-DF2": -0.08, "optB88-vdW": -0.1, "HSE06-D3(BJ)": -0.11, "ωB97M-V": -0.09, "spread": "0.03 eV"}, "vibrations": "calculated", "desorption": {"log10_prefactor_per_second_at_400_C": 12.8, "log10_rate_constant_per_second": {"r²SCAN+rVV10": ["at once", 13.0, 13.0], "rev-vdW-DF2": ["at once", 13.1, 13.0], "optB88-vdW": [12.9, 12.9, 12.9], "HSE06-D3(BJ)": [12.9, 12.9, 12.8], "ωB97M-V": [13.0, 13.0, 12.9], "spread": [null, 0.2, 0.2]}}}, "fastest_reaction_by_r²SCAN+rVV10_at_400_C": {"equation": "MoOF₃* + H₂ → MoHOF₂* + HF", "doubts": ["Where a top has no imaginary vibration, its softest one is taken as the reaction's.", "Some of these results are doubtful; see the notes after them."], "sort": "transfer of its hydrogen to the fragment's F", "lengths_at_its_top_Å": {"H–H, parting": 0.85, "H–F, forming": 1.36, "Mo–H, forming": 1.94}, "barrier_eV": {"r²SCAN+rVV10": 1.06, "rev-vdW-DF2": 0.98, "optB88-vdW": 1.02, "HSE06-D3(BJ)": 0.97, "ωB97M-V": 1.16, "spread": "0.19 eV (18%)"}, "top_eV": {"r²SCAN+rVV10": 0.97, "rev-vdW-DF2": 0.91, "optB88-vdW": 0.92, "HSE06-D3(BJ)": 0.86, "ωB97M-V": 1.06, "spread": "0.20 eV (21%)"}, "reaction_energy_with_the_by_product_in_the_gas_eV": {"r²SCAN+rVV10": 1.49, "rev-vdW-DF2": 1.35, "optB88-vdW": 1.47, "HSE06-D3(BJ)": 1.03, "ωB97M-V": 1.27, "spread": "0.46 eV (31%)"}, "desorption_barrier_of_the_by_product_eV": {"r²SCAN+rVV10": 0.6, "rev-vdW-DF2": 0.47, "optB88-vdW": 0.55, "HSE06-D3(BJ)": 0.33, "ωB97M-V": 0.39, "spread": "0.27 eV (45%)"}, "vibrations": "calculated", "log10_prefactor_per_second_at_400_C": 10.2, "notes_on_the_results": {"doubts": ["Its top has no imaginary vibration among the atoms that were moved, so it's very flat, or needs more of the face to move."]}}, "log10_rate_of_the_fastest_reaction_per_site_per_second": {"r²SCAN+rVV10": [-8.2, -5.1, -3.3], "rev-vdW-DF2": [-7.0, -4.3, -2.8], "optB88-vdW": [-8.1, -4.9, -3.1], "HSE06-D3(BJ)": [-5.7, -3.7, -2.4], "ωB97M-V": [-7.6, -5.2, -3.6], "spread": [2.5, 1.5, 1.2]}, "other_reactions": [{"equation": "MoOF₃* + H₂ → MoHF₃(OH)*", "r²SCAN+rVV10": {"top_eV": 1.82, "reaction_energy_eV": 0.66}, "notes_on_the_results": {"doubts": ["At 400 °C its product mostly falls back."]}}], "notes_on_the_results": {"doubts": ["D3's coefficients for Mo switch near these structures, by a step of about 0.08 eV for each such atom, so HSE06-D3(BJ)'s values are less sure."]}}}, "comparison": {"about": "These are calculated steps on ideal slabs, and no forecast of whether or where a film grows, even where the methods agree. A rule that we built on such steps called 22 of 50 published cases of selective deposition rightly (44%), where always saying “no selectivity” gets 25. What follows comes from the same states as the rates above. The precursor's uptake is how often an empty site gains it for at least a second. Where the bound molecule stays that long, every collision is assumed to count, less any that a calculated saddle before that state turns back. Otherwise it's the collisions times the chance of its likeliest reaction that leaves its central atom there. It has a range where a product can fall back or carry that atom off, or where the whole molecule, if it ignored its neighbours, would fill most sites but leaves within a second, as the further step that uses that state up takes a second or no time. Where r²SCAN+rVV10 has a by-product leave within that second, its calculated exit is the further step, and gives no range.", "log10_of_the_precursor's_uptake_on_Mo(110)_over_that_on_HfO₂": {"r²SCAN+rVV10": [0.0, 0.0, 0.0], "rev-vdW-DF2": [0.0, 0.0, 0.0], "optB88-vdW": [0.0, 0.0, 0.0], "spread": [0.0, 0.0, 0.0]}, "at_400_C": "By r²SCAN+rVV10, on Mo(110) the precursor is taken up by reacting (MoOF₄ → MoOF₃* + F*), at about 10^4 s⁻¹. On Mo(110) DFT didn't search for a barrier on the way to that path's start, so the rate may be too high. On HfO₂ the precursor is taken up by reacting (O–H* + MoOF₄ → O–MoOF₃* + HF), at about 10^4 s⁻¹. On HfO₂ part of that reaction's way has no calculated top, so the rate may be too high. Its calculated uptake is within tenfold on the two by all 3 methods. It's over 1 s⁻¹ on both by all 3 methods."}, "run_times": {"about": "Measured hours of all the calculations that this pair draws on, most of which other records share. A card is a GPU.", "programs": ["dft", "dft", "PET-MAD-S 1.6.0", "simple-dftd3 1.7"], "r²SCAN+rVV10": {"core_hours": 584.22}, "rev-vdW-DF2": {"core_hours": 38.17}, "optB88-vdW": {"core_hours": 59.39}, "HSE06-D3(BJ)": {"core_hours": 120.86}, "ωB97M-V": {"core_hours": 217.71}, "searches, and other runs": {"core_hours": 182.44, "card_hours": 0.17}}}